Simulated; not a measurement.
{"formula": "LiGa2SnBr5", "space_group": "Cmc2_1", "property": "orbital make-up of the electronic states", "method": {"name": "r²SCAN+rVV10, with Löwdin's projections of the states", "program": "our DFT code", "known_error": "In our tests on 61 crystals, our DFT code and VASP agreed within 0.05 eV on a centre and 1 point on a share nine times in ten, but another choice of orbitals often changes a share by 10 to 60% of itself, and typically moves a centre by 0.1 eV, or by 0.3 for an early metal's d and 0.7 for a metal's p."}, "notes": ["Our DFT code projects the states on free atoms' orbitals, made orthogonal by Löwdin's method, and our own script averages over energy, so counts and shares are approximate.", "A shell's centre is the mean energy of the middle 80% of its filled states, over all its element's atoms, and its marks are the means around their 10% and 90% points. Its count includes its share of the bonds, so a formally empty shell has one too.", "Energies are from the valence-band top, and states are counted down to −17 eV. A shell may have gaps between its marks, so its centre is a mean and needn't be a level. Weight in a distant band can pull a mark far out, and the centre too.", "The shares of the highest filled and the lowest empty state are means over any states that are degenerate with them. Those within 0.3 eV can differ, since a flatter band nearby can outweigh that state.", "The rest of the states lies in shells that aren't named, such as most elements' outer s, or in no orbital, as between the atoms. Most metals' empty p shells aren't projected on, so their neighbours' counts and shares take in part of that weight.", "These states are calculated without spin–orbit coupling, which would split Br 4p and Sn 5p.", "The remaining notes are on the crystal's structure and ground state.", "The gap of a halide in r²SCAN+rVV10 is typically 25 to 35% too narrow, by our tests."], "caution": "The crystal's structure or ground state is in some doubt; see the notes after the results.", "values": {"filled_shells": {"Ga 4s": {"electrons_per_atom": 1.9, "centre_eV": -3.14, "lower_mark_eV": -5.1, "upper_mark_eV": -0.4}, "Ga 4p": {"electrons_per_atom": 0.9, "centre_eV": null, "lower_mark_eV": null, "upper_mark_eV": -1.3}, "Sn 5s": {"electrons_per_atom": 1.9, "centre_eV": -5.11, "lower_mark_eV": -7.2, "upper_mark_eV": -0.5}, "Sn 5p": {"electrons_per_atom": 1.5, "centre_eV": null, "lower_mark_eV": null, "upper_mark_eV": -1.5}, "Br 4p": {"electrons_per_atom": 5.4, "centre_eV": -2.38, "lower_mark_eV": -4.2, "upper_mark_eV": -1.0}}, "shares_within_0.3_eV_of_the_valence_band_top_percent": {"Br 4p": 61, "Ga 4s": 28, "Sn 5s": 7, "Ga 4p": 2, "Sn 5p": 2, "the rest": 1}, "shares_within_0.3_eV_of_the_conduction_band_bottom_percent": {"Sn 5p": 51, "Ga 4p": 25, "Br 4p": 10, "Ga 4s": 2, "Sn 5s": 1, "the rest": 12}, "shares_of_the_highest_filled_state_percent": {"Br 4p": 61, "Ga 4s": 28, "Sn 5s": 7, "Ga 4p": 2, "Sn 5p": 1, "the rest": 1}, "shares_of_the_lowest_empty_state_percent": {"Sn 5p": 54, "Ga 4p": 24, "Br 4p": 6, "Ga 4s": 3, "the rest": 13}}, "structure": {"cell": {"a": 4.274, "b": 18.364, "c": 13.007}, "sites": [["Li", "4a", 0, 0.0358, 0], ["Ga", "4a", 0, 0.363, 0.0571], ["Ga", "4a", 0, 0.4177, 0.7281], ["Sn", "4a", 0, 0.315, 0.3424], ["Br", "4a", 0, 0.0236, 0.6718], ["Br", "4a", 0, 0.1699, 0.3947], ["Br", "4a", 0, 0.1721, 0.0035], ["Br", "4a", 0, 0.2307, 0.7006], ["Br", "4a", 0, 0.5021, 0.4177]], "relaxed_in": "r²SCAN+rVV10", "starting_structure": "a calculated one from the Alexandria database"}, "ground_state": {"method": "r²SCAN+rVV10", "program": "our DFT code", "energy_above_hull_meV_per_atom": 100, "magnetic_order": "none"}, "notes_on_the_results": {"notes": ["Part of Ga 4p lies far down, among the s bands, which pull its lower mark down to −14.7 eV, and can pull its centre too, which comes out at −4.33 eV, so neither is given as a value.", "Part of Sn 5p lies far down, among the s bands, which pull its lower mark down to −13.4 eV, and can pull its centre too, which comes out at −4.06 eV, so neither is given as a value.", "The remaining notes are on the crystal's structure and ground state.", "The crystal's relaxation moved far from the starting structure."]}, "run_times": {"this_property": ["Our DFT code, r²SCAN+rVV10 single point with density of states (18 atoms, 108 k-points, 845-point k-mesh for the density of states): 3.5 min on 16 vCPUs (Intel Xeon)."]}}